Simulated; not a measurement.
{"formula": "FrMgPO4·6H2O", "space_group": "F-43m", "property": "electric field gradients and quadrupole couplings", "method": {"name": "r²SCAN", "program": "dft", "known_error": "In our tests on 74 crystals, 83 quadrupole couplings of various elements lay typically 10% from the measured ones, and within 25% four times in five, though small ones can be far off."}, "notes": ["The gradients are for atoms at rest. Vzz is the tensor's principal value of largest size. A coupling is the size of eQVzz/h, for the isotope's tabulated quadrupole moment Q (Stone, IAEA, INDC(NDS)-0833, 2021). A site's number counts its element's sites in the structure's order.", "Our tests had no ²H. Where water or a CH₃, NH₃ or NH₄ group turns, a measured coupling is an average, and can be far smaller.", "The values leave out spin–orbit coupling.", "The remaining notes are on the crystal's structure and ground state.", "Nearly all the compounds of Fr from which the hull is built are copies of like elements' compounds, so a missing competing phase is likelier than usual.", "The gap in r²SCAN is typically 20 to 30% too narrow, by our tests."], "caution": "Some of these results are doubtful; see the notes after them.", "structure": {"cell": {"a": 10.033}, "sites": [["Fr", "4a", 0, 0, 0], ["Mg", "4c", 0.25, 0.25, 0.25], ["H", "48h", 0.1923, 0.1923, 0.5114], ["P", "4b", 0.5, 0.5, 0.5], ["O", "16e", 0.589, 0.589, 0.589], ["O", "24g", 0.0441, 0.25, 0.25]], "relaxed_in": "r²SCAN", "starting_structure": "a guess, made by putting other elements into another crystal's structure, with its cell estimated from like compounds, by learned potentials and a fit to DFT's volumes"}, "values": {"sites": {"Fr": {"Vzz_1e21_V_per_m2": 0.0}, "Mg": {"Vzz_1e21_V_per_m2": 0.0}, "H": {"Vzz_1e21_V_per_m2": 2.95, "asymmetry": 0.15, "isotope": "2H", "quadrupole_coupling_size_MHz": 0.204, "highest_NQR_line_MHz": 0.16}, "P": {"Vzz_1e21_V_per_m2": 0.0}, "O1": {"Vzz_1e21_V_per_m2": 8.48, "asymmetry": 0.0, "Vzz_axis": "along ⟨111⟩ (towards a neighbouring P)", "isotope": "17O", "quadrupole_coupling_size_MHz": 5.25, "highest_NQR_line_MHz": 1.57}, "O2": {"Vzz_1e21_V_per_m2": -12.7, "asymmetry": 0.81, "Vzz_axis": "along ⟨110⟩", "isotope": "17O", "quadrupole_coupling_size_MHz": 7.83, "highest_NQR_line_MHz": 2.14}}}, "ground_state": {"method": "r²SCAN", "program": "dft", "energy_above_hull_meV_per_atom": 0, "magnetic_order": "none"}, "notes_on_the_results": {"notes": ["By Löwdin's projections, O1's p orbital along the axis of Vzz holds 1.56 electrons, and the two across it 1.77 each on average; O2's p orbital along the axis of Vzz holds 1.96 electrons, and the two across it 1.61 each on average. These counts move charge from anions to cations, so they compare only between sites with like neighbours, and to about 0.03 electron. In our tests such counts followed large changes of a gradient, but not always those of about 10%.", "Where the asymmetry is near 1, Vzz's sign and axis say little."]}, "run_times": {"this_property": ["r²SCAN single point with electric field gradients (25 atoms, 6×6×6 k-mesh): 8 s on 4 vCPUs (AMD EPYC).", "r²SCAN single point (25 atoms, 6×6×6 k-mesh): 8 s on 4 vCPUs (AMD EPYC).", "Together these used 64 vCPU-seconds."]}}